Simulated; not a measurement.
{"formula": "YRhPdAu", "space_group": "Pmmm", "property": "electric field gradients and quadrupole couplings", "method": {"name": "r²SCAN", "program": "our DFT code", "known_error": "These runs use's own PAW data, which differ from the ground state's."}, "notes": ["The gradients are for atoms at rest. Vzz is the tensor's principal value of largest size. A coupling is the size of eQVzz/h, for the isotope's tabulated quadrupole moment Q (Stone, IAEA, INDC(NDS)-0833, 2021).", "Spin–orbit coupling is left out, which can move the gradients at and beside Au. In our tests it moved some heavy elements' by next to nothing, and Bi's in Bi₂Se₃ by over half."], "caution": "Some of these results are doubtful; see the notes after them.", "structure": {"cell": {"a": 3.931, "b": 4.164, "c": 4.255}, "sites": [["Y", "1a", 0, 0, 0], ["Rh", "1f", 0.5, 0.5, 0], ["Pd", "1d", 0.5, 0, 0.5], ["Au", "1g", 0, 0.5, 0.5]], "relaxed_in": "r²SCAN", "starting_structure": "a calculated one from the Alexandria database"}, "values": {"sites": {"Y": {"Vzz_1e21_V_per_m2": -1.02, "asymmetry": 0.22}, "Rh": {"Vzz_1e21_V_per_m2": -5.79, "asymmetry": 0.2}, "Pd": {"Vzz_1e21_V_per_m2": -8.37, "asymmetry": 0.11, "isotope": "105Pd", "quadrupole_coupling_size_MHz": 134, "highest_NQR_line_MHz": 40.0}, "Au": {"Vzz_1e21_V_per_m2": -15.1, "asymmetry": 0.46, "Vzz_axis": "along a", "isotope": "197Au", "quadrupole_coupling_size_MHz": 199, "highest_NQR_line_MHz": 103}}}, "ground_state": {"method": "r²SCAN", "program": "our DFT code", "energy_above_hull_meV_per_atom": 9, "magnetic_order": "none"}, "notes_on_the_results": {"notes": ["By Löwdin's projections in our DFT code, Au's d orbitals hold 9.62 electrons, and dxy + dx²−y² − (dxz + dyz)/2 − dz² is −0.02, with z along the axis of Vzz. These counts move charge from anions to cations, so they compare only between sites with like neighbours, and to about 0.03 electron. A positive imbalance makes Vzz more positive, but uneven p orbitals, which aren't counted, often outweigh it.", "The gradient at Pd is what is left of large parts that cancel. In our repeats of gradients over 0.3 × 10²¹ V/m² that passed our other checks, our DFT code's and VASP's sizes differed by over a quarter at 3 of 36 sites of Pd.", "The gradient at Au is less sure than the known error says. Those of linear gold(I) were 11 to 38% too small, and those of square-planar gold(III) up to 1.9 mm/s off, most of all where the measured one is near zero.", "At Y, Rh and Pd, a coarser mesh of k-points may change the gradient by up to a quarter, or by 0.04 × 10²¹ V/m² where it is small."]}, "run_times": {"this_property": ["Our DFT code, r²SCAN single point with electric field gradients (4 atoms, 14,364 k-points): 2.8 min on 4 vCPUs (Intel Xeon).", "Our DFT code, r²SCAN single point with electric field gradients on a coarser k-mesh as a check (4 atoms, 5,460 k-points): 89 s on 4 vCPUs (Intel Xeon).", "Our DFT code, r²SCAN single point (4 atoms, 2,904 k-points): 36 s on 4 vCPUs (AMD EPYC).", "Together these used 20 vCPU-minutes."]}}